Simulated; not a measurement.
{"formula": "Zr3Ni6P5", "space_group": "Pmmn", "property": "electric field gradients and quadrupole couplings", "method": {"name": "r²SCAN", "program": "our DFT code", "known_error": "In our tests on 74 crystals, 83 quadrupole couplings of various elements lay typically 10% from the measured ones, and within 25% four times in five, though small ones can be far off."}, "notes": ["The gradients are for atoms at rest. Vzz is the tensor's principal value of largest size. A coupling is the size of eQVzz/h, for the isotope's tabulated quadrupole moment Q (Stone, IAEA, INDC(NDS)-0833, 2021). A site's number counts its element's sites in the structure's order.", "The gradient at Ni1, Ni2, Ni3 and Ni4 is less sure than the known error says. In our repeats of gradients over 0.3 × 10²¹ V/m² that passed our other checks, our DFT code's and VASP's sizes differed by over a quarter at 17 of 48 sites of Ni and 12 of 44 of Ir, against 4% of all others."], "caution": "Some of these results are doubtful; see the notes after them.", "structure": {"origin_choice": 2, "cell": {"a": 3.607, "b": 11.218, "c": 9.11}, "sites": [["Zr", "2a", 0.25, 0.25, 0.2399], ["Zr", "4e", 0.25, 0.5939, 0.255], ["Ni", "2b", 0.25, 0.75, 0.0222], ["Ni", "2b", 0.25, 0.75, 0.5178], ["Ni", "4e", 0.25, 0.0818, 0.4942], ["Ni", "4e", 0.25, 0.564, 0.8939], ["P", "2a", 0.25, 0.25, 0.6349], ["P", "4e", 0.25, 0.1265, 0.973], ["P", "4e", 0.25, 0.5803, 0.6516]], "relaxed_in": "r²SCAN", "starting_structure": "a calculated one from the Alexandria database"}, "values": {"sites": {"Zr1": {"Vzz_1e21_V_per_m2": 3.6, "asymmetry": 0.41, "isotope": "91Zr", "quadrupole_coupling_size_MHz": 15.3, "highest_NQR_line_MHz": 4.45}, "Zr2": {"Vzz_1e21_V_per_m2": 3.21, "asymmetry": 0.91, "isotope": "91Zr", "quadrupole_coupling_size_MHz": 13.7, "highest_NQR_line_MHz": 3.67}, "Ni1": {"Vzz_1e21_V_per_m2": -3.97, "asymmetry": 0.42, "Vzz_axis": "along c", "isotope": "61Ni", "quadrupole_coupling_size_MHz": 15.6, "highest_NQR_line_MHz": 8.01}, "Ni2": {"Vzz_1e21_V_per_m2": -2.31, "asymmetry": 0.8, "Vzz_axis": "along a", "isotope": "61Ni", "quadrupole_coupling_size_MHz": 9.06, "highest_NQR_line_MHz": 4.99}, "Ni3": {"Vzz_1e21_V_per_m2": 2.76, "asymmetry": 0.03, "Vzz_axis": "at 54° to its shortest bond (to P)", "isotope": "61Ni", "quadrupole_coupling_size_MHz": 10.8, "highest_NQR_line_MHz": 5.4}, "Ni4": {"Vzz_1e21_V_per_m2": -1.14, "asymmetry": 0.11, "Vzz_axis": "towards a neighbouring Ni", "isotope": "61Ni", "quadrupole_coupling_size_MHz": 4.45, "highest_NQR_line_MHz": 2.23}, "P1": {"Vzz_1e21_V_per_m2": -0.56, "asymmetry": 0.71}, "P2": {"Vzz_1e21_V_per_m2": 3.82, "asymmetry": 0.27}, "P3": {"Vzz_1e21_V_per_m2": -1.02, "asymmetry": 0.47}}}, "ground_state": {"method": "r²SCAN", "program": "our DFT code", "energy_above_hull_meV_per_atom": 46, "magnetic_order": "none"}, "notes_on_the_results": {"notes": ["By Löwdin's projections, Ni1's d orbitals hold 8.85 electrons, and dxy + dx²−y² − (dxz + dyz)/2 − dz² is −0.18, with z along the axis of Vzz; Ni2's d orbitals hold 8.91 electrons, and dxy + dx²−y² − (dxz + dyz)/2 − dz² is −0.07, with z along the axis of Vzz; Ni3's d orbitals hold 8.91 electrons, and dxy + dx²−y² − (dxz + dyz)/2 − dz² is +0.09, with z along the axis of Vzz. These counts move charge from anions to cations, so they compare only between sites with like neighbours, and to about 0.03 electron. A positive imbalance makes Vzz more positive, but uneven p orbitals, which aren't counted, often outweigh it.", "At Zr1, Zr2, P1, P2 and P3, a coarser mesh of k-points may change the gradient by up to a quarter, or by 0.04 × 10²¹ V/m² where it is small.", "Where the asymmetry is near 1, Vzz's sign and axis say little."]}, "run_times": {"this_property": ["Our DFT code, r²SCAN single point with electric field gradients, 2 runs (28 atoms): 37 s (144 k-points) and 68 s (280 k-points) on 16 vCPUs (Intel Xeon).", "Our DFT code, r²SCAN single point (28 atoms, 240 k-points): 88 s on 16 vCPUs (Intel Xeon).", "Together these used 51 vCPU-minutes."]}}